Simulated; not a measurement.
{"formula": "Ta2VW", "space_group": "Fm-3m", "property": "Bader charges", "method": {"name": "r²SCAN, with Bader's analysis of the density", "program": "our DFT code", "known_error": "In our tests on over 100 crystals, our DFT code's and VASP's mean charges of an element differed by 0.01 e in the median, and by about 0.3 e at most, in perchlorates, where our DFT code's match a calculation with all the electrons."}, "notes": ["A Bader charge is not an oxidation state: in a salt it's usually smaller, and in an alloy it also counts how the atoms share the space.", "Our own script averages the atoms' charges, and gives any maximum of the density on a bond between two like atoms of a non-metal or metalloid to those atoms.", "Electrons between the atoms, as in an electride, count as an atom's unless the density has a maximum there.", "The values leave out spin–orbit coupling.", "The remaining notes are on the crystal's structure and ground state.", "r²SCAN can give a metal moments that are too large, or that the real one lacks, and can choose the wrong order."], "caution": "The crystal's structure or ground state is in some doubt; see the notes after the results.", "structure": {"cell": {"a": 6.429}, "sites": [["Ta", "8c", 0.25, 0.25, 0.25], ["V", "4a", 0, 0, 0], ["W", "4b", 0.5, 0.5, 0.5]], "relaxed_in": "r²SCAN", "starting_structure": "a calculated one from the Alexandria database"}, "values": {"mean_charges_e": {"Ta": 0.39, "V": 0.55, "W": -1.33}, "mean_basin_volumes_Å3": {"Ta": 16.5, "V": 11.9, "W": 21.4}}, "ground_state": {"method": "r²SCAN", "program": "our DFT code", "energy_above_hull_meV_per_atom": 52, "magnetic_order": "antiferromagnetic"}, "notes_on_the_results": {"notes": ["The remaining notes are on the crystal's structure and ground state.", "In its magnetic order, a distortion strains the crystal by up to 0.5%, which is averaged out in the structure that is given."]}, "run_times": {"this_property": ["Our DFT code, r²SCAN single point with Bader charges (8 atoms, 864 k-points, spin-polarised): 26 s on 16 vCPUs (AMD EPYC)."]}}